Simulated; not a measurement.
{"formula": "Ti5O8", "space_group": "P1", "property": "relaxed structure and formation energy", "method": {"name": "r²SCAN+U (U = 1.4 eV on Ti)", "program": "dft", "known_error": "On oxides and halides with a U in our tests, it missed measured formation enthalpies by 0.03 eV per atom and volumes by 1% on average. Its competing phases and elements may have used any of our builds. Put on one zero, their energies agreed within 0.13 meV per atom in nine of ten, but about one magnetic run in fifty ended in another state."}, "notes": ["A learned potential took the relaxation's first steps, and DFT finished it. No distortion of lower symmetry was looked for, except any that an order of spins or orbitals brings, so the crystal may be unstable against one.", "The hull is built from a list of measured and predicted phases of these elements, in the same method. Most of those were relaxed by a learned potential and then loosely by DFT, which in a few left the potential's cell as it was.", "The energies of the metals with a U, and of O₂, F₂ and Cl₂, each have a shift that is fitted to measured formation enthalpies.", "A label such as Ti1 counts that element's sites, in the structure's order.", "The formation energy is relative to Ti's fitted energy and O₂'s fitted energy.", "Our list of phases has no other structure of this formula, so none was compared.", "The relaxed crystal is itself among the listed phases, one from the Materials Project.", "In our tests on six oxides and oxyhalides of Ti or V with one d electron, the gap in r²SCAN with a U was 0.1 to 0.7 eV too narrow in three, but about 0.8 too wide in the three whose measured gaps are only 0.1 to 0.2 eV.", "r²SCAN+U can choose the wrong magnetic order, or give one to a crystal that really has none.", "A U can give moments to a compound with one d electron that really has none, as it does the metal SrVO₃, and VO₂, whose ions really pair."], "caution": "Some of these results are doubtful; see the notes after them.", "structure": {"cell": {"a": 5.59, "b": 9.075, "c": 9.072, "alpha": 68.39, "beta": 85.14, "gamma": 85.25}, "sites": [["Ti", "1a", 0, 0, 0], ["Ti", "1a", 0.0031, 0.2543, 0.2472], ["Ti", "1a", 0.0106, 0.7543, 0.7553], ["Ti", "1a", 0.0938, 0.1703, 0.6344], ["Ti", "1a", 0.0868, 0.8998, 0.405], ["Ti", "1a", 0.0962, 0.6464, 0.1613], ["Ti", "1a", 0.1022, 0.408, 0.8853], ["Ti", "1a", 0.5054, 0.2485, 0.7482], ["Ti", "1a", 0.5005, 0.7516, 0.251], ["Ti", "1a", 0.5008, 0.0134, 0.4935], ["Ti", "1a", 0.5001, 0.5033, 0.0054], ["Ti", "1a", 0.5867, 0.9074, 0.891], ["Ti", "1a", 0.5969, 0.1571, 0.1457], ["Ti", "1a", 0.6083, 0.4223, 0.4002], ["Ti", "1a", 0.6163, 0.6433, 0.6455], ["O", "1a", 0.1546, 0.3452, 0.7178], ["O", "1a", 0.1404, 0.8629, 0.2047], ["O", "1a", 0.1508, 0.9565, 0.5911], ["O", "1a", 0.1493, 0.4538, 0.0951], ["O", "1a", 0.288, 0.0493, 0.8402], ["O", "1a", 0.3097, 0.1089, 0.2886], ["O", "1a", 0.3085, 0.6049, 0.7992], ["O", "1a", 0.3302, 0.5402, 0.3358], ["O", "1a", 0.4342, 0.7143, 0.0454], ["O", "1a", 0.4488, 0.806, 0.4423], ["O", "1a", 0.4568, 0.2097, 0.5361], ["O", "1a", 0.4456, 0.3044, 0.9468], ["O", "1a", 0.6234, 0.4586, 0.5954], ["O", "1a", 0.6432, 0.8583, 0.7001], ["O", "1a", 0.6435, 0.9553, 0.0918], ["O", "1a", 0.6512, 0.3639, 0.1986], ["O", "1a", 0.7935, 0.6101, 0.2799], ["O", "1a", 0.8117, 0.0409, 0.3444], ["O", "1a", 0.8007, 0.1105, 0.7969], ["O", "1a", 0.8122, 0.5449, 0.8497], ["O", "1a", 0.9513, 0.7265, 0.5476], ["O", "1a", 0.934, 0.2831, 0.4443], ["O", "1a", 0.9479, 0.7981, 0.9466], ["O", "1a", 0.9525, 0.2139, 0.0418]], "relaxed_in": "r²SCAN+U (U = 1.4 eV on Ti)", "before_relaxation": {"source": "a calculated one from the Materials Project", "space_group": "P1", "cell": {"a": 5.466, "b": 9.007, "c": 9.015, "alpha": 68.34, "beta": 85.17, "gamma": 85.12}, "sites": [["Ti", "1a", 0, 0, 0], ["Ti", "1a", 0.0013, 0.2527, 0.2515], ["Ti", "1a", 0.0031, 0.7533, 0.752], ["Ti", "1a", 0.1061, 0.1734, 0.6473], ["Ti", "1a", 0.1092, 0.903, 0.4097], ["Ti", "1a", 0.1112, 0.6463, 0.1711], ["Ti", "1a", 0.1168, 0.4062, 0.899], ["Ti", "1a", 0.4947, 0.2519, 0.7514], ["Ti", "1a", 0.4956, 0.753, 0.2512], ["Ti", "1a", 0.4983, 0.0033, 0.5044], ["Ti", "1a", 0.4999, 0.5054, 0.0001], ["Ti", "1a", 0.6136, 0.9044, 0.9055], ["Ti", "1a", 0.6158, 0.1574, 0.1559], ["Ti", "1a", 0.6244, 0.4171, 0.4077], ["Ti", "1a", 0.63, 0.6512, 0.6462], ["O", "1a", 0.1431, 0.346, 0.7198], ["O", "1a", 0.1461, 0.8611, 0.2059], ["O", "1a", 0.1488, 0.9578, 0.6114], ["O", "1a", 0.1542, 0.4536, 0.1084], ["O", "1a", 0.3072, 0.0453, 0.8579], ["O", "1a", 0.3082, 0.1123, 0.2981], ["O", "1a", 0.31, 0.612, 0.7936], ["O", "1a", 0.3307, 0.5444, 0.3465], ["O", "1a", 0.4549, 0.7072, 0.045], ["O", "1a", 0.4599, 0.8001, 0.453], ["O", "1a", 0.4657, 0.2089, 0.5445], ["O", "1a", 0.4659, 0.2992, 0.953], ["O", "1a", 0.6301, 0.4517, 0.6117], ["O", "1a", 0.649, 0.8587, 0.7055], ["O", "1a", 0.6498, 0.9558, 0.1085], ["O", "1a", 0.6577, 0.3642, 0.2027], ["O", "1a", 0.7971, 0.6158, 0.2879], ["O", "1a", 0.8048, 0.0479, 0.359], ["O", "1a", 0.8063, 0.1084, 0.7969], ["O", "1a", 0.8083, 0.5471, 0.8586], ["O", "1a", 0.9511, 0.7196, 0.547], ["O", "1a", 0.9564, 0.2889, 0.4491], ["O", "1a", 0.9628, 0.7929, 0.9577], ["O", "1a", 0.9659, 0.2032, 0.0475]]}}, "values": {"formation_energy_eV_per_atom": -3.162, "energy_above_hull_meV_per_atom": 30, "band_gap_eV": 0.73, "density_g_per_cm3": 4.3, "volume_Å3_per_atom": 10.91, "magnetic_order": "ferrimagnetic", "kind_of_order_is_decided_in_this_method": false, "net_moment_μB_per_formula_unit": 2.67, "dimensions_of_bonding": 3, "is_polar": true, "nearest_neighbours_Å": {"Ti–O": 1.8}, "neighbours": {"Ti1, Ti2, Ti3, Ti4, Ti6, Ti8, Ti9, Ti10, Ti11, Ti12 and Ti13": "6 O at 1.90 to 2.21 Å [TiO₆ octahedron, uneven bonds, angles 75 to 107°]", "Ti5, Ti7 and Ti14": "6 O at 1.80 to 2.23 Å [TiO₆ octahedron, uneven bonds, angles 75 to 107°]", "Ti15": "6 O at 1.89 to 2.20 Å [TiO₆ octahedron, uneven bonds, angles 75 to 100°]", "O1, O8 and O21": "3 Ti (1 at 1.80 to 1.82 and 2 at 2.04 to 2.08 Å)", "O2, O3, O4, O5, O6, O7, O9, O11, O12, O15, O16, O18, O19, O20, O23 and O24": "4 Ti at 1.90 to 2.23 Å", "O10 and O14": "4 Ti at 1.94 to 2.21 Å", "O13 and O17": "3 Ti at 1.89 to 2.02 Å", "O22": "3 Ti (1 at 1.90, 1 at 1.91 and 1 at 2.11 Å)"}, "shortest_distances_of_other_pairs_Å": {"Ti–Ti": 2.82}, "lowest_mixture_of_other_formulas": [{"formula": "Ti3O5", "space_group": "Cmc2_1", "share_of_atoms": 0.615, "formation_energy_eV_per_atom": -3.22, "structure_is_from": "our own calculations"}, {"formula": "Ti2O3", "space_group": "Immm", "share_of_atoms": 0.385, "formation_energy_eV_per_atom": -3.146, "structure_is_from": "OQMD"}], "energy_above_that_mixture_meV_per_atom": 30}, "notes_on_the_results": {"notes": ["Through its 6 O, each Ti shares a face with 0 to 1 Ti, edges with 2 to 3 Ti, and corners with 7 to 9 Ti (Ti–O–Ti 115 to 149°).", "The Ti₃O₅ in the mixture lies 24 meV per atom below a measured form, which is in space group C2/m (COD 2310725).", "The magnetic order is undecided, since the lowest states are too close to rank with confidence.", "Occupations of the d shells' natural orbitals, out of 1 for each spin, with U = 1.4 eV on Ti: Ti1, majority 0.91, 0.24, 0.21, 0.15, 0.14 and minority 0.21, 0.19, 0.10, 0.09, 0.07; Ti2, majority 0.90, 0.25, 0.20, 0.13, 0.11 and minority 0.23, 0.20, 0.13, 0.10, 0.09; Ti3, majority 0.86, 0.27, 0.21, 0.15, 0.13 and minority 0.22, 0.19, 0.11, 0.10, 0.07; Ti4, majority 0.90, 0.24, 0.19, 0.16, 0.12 and minority 0.22, 0.19, 0.11, 0.10, 0.06. Other sites are left out.", "The electrons with a U may settle in several states, and this is the lowest that a search found in this cell.", "Whether the band gap is direct is left open, since the calculated cell is nearly 4 copies of a smaller one, whose bands it folds together."]}, "run_times": {"relaxation_and_ground_state": ["The learned potential PET-MAD, first guess at the structure, which DFT may not use (39 atoms): 17 s on 4 vCPUs (AMD EPYC).", "r²SCAN+U single point, 63 runs: from 15 s (39 atoms, 12 k-points, spin-polarised, light settings) to 3.6 min (78 atoms, 48 k-points, spin-polarised) on 16 vCPUs (AMD EPYC), summing to 2.1 h.", "r²SCAN+U search for the lowest filling of the orbitals, 2 runs (39 atoms, 8 k-points, spin-polarised, light settings): 1.8 to 17 min each on 4 vCPUs (AMD EPYC).", "r²SCAN+U relaxation, 5 runs: from 88 s (39 atoms, 54 k-points, 8 steps) to 9.5 min (78 atoms, 30 k-points, spin-polarised, 9 steps) on 16 vCPUs (AMD EPYC), summing to 24 min.", "r²SCAN+U single point with band energies, 3 runs (39 atoms, 96 k-points, spin-polarised): from 1.9 min (bands at 15 k-points) to 3.8 min (bands at 178 k-points) on 16 vCPUs (AMD EPYC), summing to 8.0 min.", "Together these used 44 vCPU-hours."]}}